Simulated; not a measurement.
{"formula": "YCrO4", "space_group": "I4_1/amd", "property": "relaxed structure and ground state", "method": {"name": "HSEsol", "program": "dft", "in_general": "The crystal is relaxed with density functional theory in a plane-wave PAW code, using HSEsol, a hybrid of PBEsol with a quarter of exact exchange at short range, with spin. DFT starts from a learned potential's guess (PET-MAD or PET-OMat) where that lies near the starting structure, and from the starting structure too where the guess goes far. A few collinear magnetic orders are tried wherever a moment survives, and the relaxation keeps the starting symmetry unless such an order lowers it. All this is at 0 K, for perfectly ordered crystals, without zero-point energy, spin–orbit coupling, a Hubbard U or long-range dispersion forces. Here r²SCAN relaxes each crystal first and searches its magnetic orders. HSEsol then relaxes it again on a coarser k-mesh, and its energy is corrected to the usual mesh by the change that r²SCAN shows between the two. In HSE06, where we tested it, that leaves an error of about 2 meV per atom in an insulator, and up to 20 in a metal. Where both functionals give a crystal no moments and a gap of over 0.15 eV, and r²SCAN shows that the coarser mesh displaces its structure, that is corrected in the same way.", "caveats": ["HSEsol keeps HSE06's screening length, which HSE06's authors chose partly by its agreement with 13 solids' measured band gaps, and this crystal may have been among them."]}, "caution": "Some of these results are doubtful; see the notes after them.", "structure": {"origin_choice": 2, "cell": {"a": 7.048, "c": 6.169}, "sites": [["Y", "4a", 0, 0.75, 0.125], ["Cr", "4b", 0, 0.25, 0.375], ["O", "16h", 0, 0.068, 0.2013]], "relaxed_in": "HSEsol", "starting_structure": "a measured one from the Crystallography Open Database", "before_relaxation": {"space_group": "I4_1/amd", "origin_choice": 2, "cell": {"a": 7.112, "c": 6.251}, "sites": [["Y", "4a", 0, 0.75, 0.125], ["Cr", "4b", 0, 0.25, 0.375], ["O", "16h", 0, 0.068, 0.207]]}}, "values": {"volume_Å3_per_atom": 12.77, "density_g_per_cm3": 4.44, "formation_energy_eV_per_atom": -2.668, "band_gap_eV": 2.18, "least_direct_gap_eV": 2.25, "magnetic_order": "antiferromagnetic", "net_spin_moment_μB_per_formula_unit": 0.0, "largest_atomic_spin_moment_μB": 0.75}, "measured": ["Measured at an unlisted temperature: a = 7.112 Å and c = 6.251 Å (Comptes Rendus Hebdomadaires des Seances de l'Academie des Sciences 259, 411, 1964; COD 1008143). The relaxed volume is 3.1% smaller. In the measured cell, the relaxed fractional coordinates put every atom within 0.04 Å of its measured place."], "notes_on_the_results": {"notes": ["Relaxed YCrO₄: space group I4_1/amd, 12 atoms in the primitive cell, 12.77 Å³ per atom, 4.44 g/cm³", "Neighbours: Y has 8 O (4 at 2.29 and 4 at 2.39 Å) [distorted YO₈ triangular dodecahedron]. Cr has 4 O at 1.67 Å [CrO₄ tetrahedron, angles 100 to 114°]. O has 1 Cr at 1.67 Å and 2 Y at 2.29 and 2.39 Å. The shortest Y–Cr distance is 3.08 Å, Y–Y 3.85 Å and Cr–Cr 3.85 Å.", "Formation energy: −2.668 eV per atom, from hcp Y (space group P6_3/mmc, ferromagnetic in the lowest state that our search found in HSEsol, unlike the real metal), antiferromagnetic bcc Cr (space group Im-3m) and O₂ molecules.", "Magnetism: antiferromagnetic, with no net moment. Spins are opposed in 1/4 of the Cr–Cr pairs at 3.85 Å. The spins form (101) layers 1.2 to 3.5 Å apart, two up and two down. The moments within atomic spheres, whose radii are about 0.4 of each atom's shortest bond and so grow with it, are Cr ±0.75 μB. r²SCAN searched the magnetic orders from 16 collinear starts, and its best with opposed spins was then relaxed in HSEsol, as were parallel spins. In HSEsol it lies 3.8 meV per Cr below them. In r²SCAN itself, the best order with opposed spins lies 16.3 meV per Cr above parallel spins.", "This state shifts atoms by up to 0.05 Å, which is averaged out in the structure above.", "r²SCAN had relaxed the crystal to 13.17 Å³ per atom.", "The first relaxation, in r²SCAN, ended with no gap, so HSEsol was also started from the starting structure. That start ended within 4 meV per atom of the first, which is too near to rank them on these k-meshes. The first one's result is given.", "Band gap (HSEsol): 2.18 eV, indirect. The least direct gap is 2.25 eV. That is in the zone of the magnetic cell, which is twice as large as the crystal's primitive cell and folds its bands. On this structure r²SCAN's gap is 0.38 eV, and its least direct gap is 0.42 eV."]}, "run_times": {"this_calculation": ["r²SCAN single point, 31 runs: from 4 s (12 atoms, 5×5×5 k-mesh, light settings) to 28 s (24 atoms, 54 k-points, spin-polarised, light settings) on 4 vCPUs, summing to 5.8 min.", "r²SCAN single point, 18 runs (spin-polarised): from 8 s (24 atoms, 64 k-points, light settings) to 87 s (24 atoms, 288 k-points) on 16 vCPUs, summing to 7.6 min.", "r²SCAN relaxation, 2 runs (12 atoms, 256 k-points, spin-polarised): 11 s (7 steps) and 19 s (8 steps) on 16 vCPUs.", "r²SCAN+U single point, 21 runs: from 5 s (12 atoms, 72 k-points, light settings) to 35 s (24 atoms, 36 k-points, spin-polarised, light settings) on 4 vCPUs, summing to 4.7 min.", "r²SCAN+U single point, 8 runs (24 atoms, spin-polarised): from 11 s (48 k-points, light settings) to 36 s (128 k-points) on 16 vCPUs, summing to 2.8 min.", "r²SCAN+U search for the lowest filling of the orbitals, 4 runs (12 atoms, 3×3×3 k-mesh, spin-polarised, light settings): 7 s to 2.4 min each on 4 vCPUs, summing to 4.2 min.", "HSEsol single point, 8 runs (12 atoms, 128 k-points, spin-polarised): 68 s to 2.4 min each on 16 vCPUs, summing to 13 min.", "HSEsol single point, 4 runs (24 atoms, 64 k-points, spin-polarised): 7.1 to 11 min each on 32 vCPUs, summing to 40 min.", "PBEsol+U single point, 10 runs (spin-polarised): from 4 s (12 atoms, 3×3×3 k-mesh) to 16 s (24 atoms, 9 k-points) on 4 vCPUs, summing to 85 s.", "PBEsol+U search for the lowest filling of the orbitals, 4 runs (spin-polarised, light settings): from 81 s (12 atoms, 3×3×3 k-mesh) to 2.5 min (24 atoms, 9 k-points) on 4 vCPUs, summing to 6.9 min.", "HSEsol relaxation, 2 runs (12 atoms, 128 k-points, spin-polarised): 11 min (6 steps) and 27 min (7 steps) on 16 vCPUs.", "HSEsol relaxation, 2 runs (24 atoms, 64 k-points, spin-polarised): 42 min (6 steps) and 49 min (7 steps) on 32 vCPUs (AMD EPYC).", "r²SCAN+U single point (12 atoms, 72 k-points, light settings): 7 s on 4 vCPUs (Intel Xeon).", "r²SCAN single point with band energies, 2 runs (24 atoms, 288 k-points, spin-polarised): 1.8 min (bands at 37 k-points) and 2.2 min (bands at 135 k-points) on 16 vCPUs (Intel Xeon).", "HSEsol single point with band energies (24 atoms, 30 k-points, bands at 3 k-points, spin-polarised): 7.0 min on 16 vCPUs (AMD EPYC).", "Together these used 91 vCPU-hours."]}}